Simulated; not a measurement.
{"formula": "LaWN3", "space_group": "R3m", "property": "orbital make-up of the electronic states", "method": {"name": "r²SCAN, with Löwdin's projections of the states", "program": "our DFT code", "known_error": "In our tests on 61 crystals, our DFT code and VASP agreed within 0.05 eV on a centre and 1 point on a share nine times in ten, but another choice of orbitals often changes a share by 10 to 60% of itself, and typically moves a centre by 0.1 eV, or by 0.3 for an early metal's d and 0.7 for a metal's p."}, "notes": ["Our DFT code projects the states on free atoms' orbitals, made orthogonal by Löwdin's method, and our own script averages over energy, so counts and shares are approximate.", "A shell's centre is the mean energy of the middle 80% of its filled states, over all its element's atoms, and its marks are the means around their 10% and 90% points. Its count includes its share of the bonds, so a formally empty shell has one too.", "What a shell has below the lowest energy that is counted, as in the 2s bands of N, O and F, is left out, so its count can be short.", "Energies are from the valence-band top, and states are counted down to −12 eV. A shell may have gaps between its marks, so its centre is a mean and needn't be a level. Weight in a distant band can pull a mark far out, and the centre too.", "The shares of the highest filled and the lowest empty state are means over any states that are degenerate with them. Those within 0.3 eV can differ, since a flatter band nearby can outweigh that state.", "The rest of the states lies in shells that aren't named, such as most elements' outer s, or in no orbital, as between the atoms. Most metals' empty p shells aren't projected on, so their neighbours' counts and shares take in part of that weight.", "The d shell of La is wide enough to take in part of the neighbours' states, so its weight in the filled states can be too high.", "The f shell of La is empty in the free atom, so its count is mixed in from other states, and its weight in the filled states depends much on the projection.", "r²SCAN puts the empty f levels of La too low, so their share of the lowest empty states can be too high.", "These states are calculated without spin–orbit coupling, which would split W 5d.", "The remaining notes are on the crystal's structure and ground state.", "With spin–orbit coupling a gap in r²SCAN is usually too narrow, so it needn't be nearer the real one than the gap without."], "caution": "The crystal's structure or ground state is in some doubt; see the notes after the results.", "structure": {"cell": {"a": 5.669, "c": 7.03}, "sites": [["La", "3a", 0, 0, 0], ["W", "3a", 0, 0, 0.4986], ["N", "9b", 0.1644, 0.8356, 0.2882]], "relaxed_in": "r²SCAN", "starting_structure": "a calculated one from the Materials Project"}, "values": {"filled_shells": {"La 5d": {"electrons_per_atom": 1.2, "centre_eV": -3.48, "lower_mark_eV": -5.5, "upper_mark_eV": -1.2}, "La 4f": {"electrons_per_atom": 0.2, "centre_eV": -2.13, "lower_mark_eV": -4.6, "upper_mark_eV": -0.7}, "W 5d": {"electrons_per_atom": 3.4, "centre_eV": -4.69, "lower_mark_eV": -6.1, "upper_mark_eV": -2.5}, "N 2p": {"electrons_per_atom": 4.0, "centre_eV": -3.17, "lower_mark_eV": -5.7, "upper_mark_eV": -1.0}}, "shares_within_0.3_eV_of_the_valence_band_top_percent": {"N 2p": 90, "La 4f": 5, "La 5d": 4, "the rest": 1}, "shares_within_0.3_eV_of_the_conduction_band_bottom_percent": {"W 5d": 51, "N 2p": 26, "La 5d": 14, "La 4f": 5, "the rest": 4}, "shares_of_the_highest_filled_state_percent": {"N 2p": 92, "La 4f": 7, "the rest": 1}, "shares_of_the_lowest_empty_state_percent": {"W 5d": 51, "N 2p": 24, "La 5d": 16, "La 4f": 4, "the rest": 4}}, "ground_state": {"method": "r²SCAN", "program": "our DFT code", "energy_above_hull_meV_per_atom": 17, "magnetic_order": "none"}, "notes_on_the_results": {"notes": ["The remaining notes are on the crystal's structure and ground state.", "The crystal lies 17 meV per atom above another structure of this formula, one from the Materials Project in space group R3c.", "At its size, the gap in r²SCAN is typically 20 to 40% too narrow, by our tests, and can be under half the real one."]}, "run_times": {"this_property": ["Our DFT code, r²SCAN single point with density of states (5 atoms, 6×6×6 k-mesh, 14×14×14 k-mesh for the density of states): 21 s on 4 vCPUs (AMD EPYC)."]}}